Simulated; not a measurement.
{"formula": "Ba8Ag2Ge", "space_group": "Cm", "property": "relaxed structure and formation energy", "method": {"name": "r²SCAN", "program": "dft", "known_error": "On alloys and other crystals with few anions or none in our tests, it missed measured formation enthalpies by 0.05 eV per atom and volumes by 1.5% on average. Its competing phases and elements may have used any of our builds. Put on one zero, their energies agreed within 0.13 meV per atom in nine of ten, but about one magnetic run in fifty ended in another state."}, "notes": ["The hull is built from a list of measured and predicted phases of these elements, in the same method. Most of those were relaxed by a learned potential and then loosely by DFT, which in a few left the potential's cell as it was.", "In our tests the cohesive energies of 22 transition metals missed by 0.4 eV per atom on average, and a compound carries its elements' errors in proportion.", "The states at the Fermi level are averaged over about 0.1 eV.", "A label such as Ba1 counts that element's sites, in the structure's order.", "The formation energy is relative to bcc Ba, fcc Ag and diamond Ge.", "Our list of phases has no other structure of this formula, so none was compared.", "r²SCAN can give a metal moments that are too large, or that the real one lacks, and can choose the wrong order."], "caution": "Some of these results are doubtful; see the notes after them.", "structure": {"cell": {"a": 10.02, "b": 14.63, "c": 7.839, "beta": 109.59}, "sites": [["Ba", "2a", 0, 0, 0], ["Ba", "2a", 0.305, 0, 0.613], ["Ba", "4b", 0.1436, 0.309, 0.7898], ["Ba", "4b", 0.3594, 0.369, 0.3922], ["Ba", "4b", 0.4432, 0.1342, 0.167], ["Ag", "4b", 0.1597, 0.1798, 0.3097], ["Ge", "2a", 0.6609, 0, 0.0361]], "relaxed_in": "r²SCAN", "before_relaxation": {"source": "a calculated one from the Alexandria database", "space_group": "Cm", "cell": {"a": 10.12, "b": 14.946, "c": 7.601, "beta": 110.78}, "sites": [["Ba", "2a", 0, 0, 0], ["Ba", "2a", 0.3098, 0, 0.6207], ["Ba", "4b", 0.1498, 0.3063, 0.8081], ["Ba", "4b", 0.367, 0.3694, 0.4072], ["Ba", "4b", 0.4467, 0.1326, 0.18], ["Ag", "4b", 0.1596, 0.183, 0.3052], ["Ge", "2a", 0.6623, 0, 0.0443]]}}, "values": {"formation_energy_eV_per_atom": -0.194, "energy_above_hull_meV_per_atom": 78, "cohesive_energy_eV_per_atom": 2.55, "band_gap_eV": 0.0, "states_at_fermi_level_per_eV_per_atom": 0.72, "unenhanced_sommerfeld_coefficient_mJ_per_K2_per_mol_of_atoms": 1.69, "density_g_per_cm3": 4.26, "volume_Å3_per_atom": 49.21, "magnetic_order": "ferromagnetic", "kind_of_order_is_decided_in_this_method": false, "net_moment_μB_per_formula_unit": 1.47, "dimensions_of_bonding": 3, "is_polar": true, "nearest_neighbours_Å": {"Ba–Ge": 3.34, "Ba–Ag": 3.35}, "neighbours": {"Ba1": "1 Ge at 3.50 Å, 2 Ag at 3.57 Å and 4 Ba (2 at 4.24 and 2 at 4.40 Å)", "Ba2": "2 Ag at 3.52 Å (97° apart), 1 Ge at 3.97 Å and 9 Ba at 4.25 to 4.75 Å", "Ba3": "1 Ge at 3.37 Å, 6 Ba at 4.18 to 4.44 Å and 1 Ag at 4.26 Å", "Ba4": "2 Ag at 3.35 and 3.36 Å, 1 Ge at 3.42 Å and 6 Ba at 3.83 to 4.44 Å", "Ba5": "1 Ge at 3.34 Å, 2 Ag at 3.43 and 3.45 Å and 9 Ba at 3.93 to 4.69 Å", "Ag": "7 Ba (6 at 3.35 to 3.57 and 1 at 4.26 Å)", "Ge": "8 Ba (7 at 3.34 to 3.50 and 1 at 3.97 Å) [square antiprism]"}, "lowest_mixture_of_other_formulas": [{"formula": "BaAg", "space_group": "Pnma", "share_of_atoms": 0.364, "formation_energy_eV_per_atom": -0.267, "structure_is_from": "the Materials Project"}, {"formula": "Ba", "share_of_atoms": 0.364}, {"formula": "Ba2Ge", "space_group": "Pnma", "share_of_atoms": 0.273, "formation_energy_eV_per_atom": -0.64, "structure_is_from": "the Materials Project"}], "energy_above_that_mixture_meV_per_atom": 78}, "notes_on_the_results": {"notes": ["DFT reaches this structure both by itself and after a learned potential has taken the relaxation's first steps. No distortion of lower symmetry was looked for, except any that an order of spins or orbitals brings, so the crystal may be unstable against one.", "The magnetic order is undecided, since a rougher run with opposed spins, which are slight within the atomic spheres, ended near or below parallel spins and wasn't followed up."]}, "run_times": {"relaxation_and_ground_state": ["The learned potential PET-MAD, first guess at the structure, which DFT may not use (11 atoms): 10 s on 4 vCPUs (Intel Xeon).", "r²SCAN single point, 3 runs (11 atoms): from 43 s (80 k-points, light settings) to 3.2 min (3×3×3 k-mesh, spin-polarised) on 4 vCPUs, summing to 4.8 min.", "r²SCAN single point, 9 runs (spin-polarised, light settings): from 40 s (11 atoms, 80 k-points) to 4.7 min (22 atoms, 40 k-points) on 16 vCPUs, summing to 18 min.", "r²SCAN relaxation, 6 runs (11 atoms): from 47 s (80 k-points, 8 steps) to 19 min (80 k-points, spin-polarised, 13 steps) on 16 vCPUs, summing to 28 min.", "r²SCAN single point with band energies (11 atoms, 160 k-points, bands at 159 k-points, spin-polarised): 5.1 min on 16 vCPUs (Intel Xeon).", "Together these used 14 vCPU-hours."]}}